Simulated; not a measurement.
{"formula": "NaSmSe2", "space_group": "R-3m", "property": "point defect", "of": {"defect": "Tb on Na's site"}, "method": {"name": "r²SCAN+rVV10 supercell at one k-point, searched from several starting structures in PBEsol, corrected for its size, and set against HSE06's band edges, with the 4f electrons of Tb held in the core, as many as Tb³⁺ has", "program": "VASP 6.6.1, with our DFT code for the band edges and the permittivity, and pydefect 0.10.1 for the correction", "known_error": "This sort of defect wasn't checked systematically, but donors' levels deeper than 0.1 eV were 0.4 eV from measured ones on average, and anion vacancies' 0.6 eV; any level at which the 4f shell of Tb gains or loses an electron is missing, and so is any charge that needs one; formation energies were 0.5 eV off for Schottky and Frenkel pairs, nearly all in halides, and a like calculation of neutral oxygen vacancies was 0.8 eV off."}, "notes": ["Charges from +2 to 0 were calculated, in a supercell of 48 atoms whose images lie 11.1 Å apart. There, at one mean-value k-point, away from Γ, VASP relaxed ten defect structures with PBEsol, and then, with r²SCAN+rVV10, the best at each charge that the defect held. A relaxation stops, often at its first step in the second functional, once it is predicted to gain under 4 meV more in the first or 8 meV in the second, and that gain is counted. One that runs out of steps may have up to 50 meV left. The size correction (after Kumagai and Oba) uses a static permittivity of 9.2 to 16.2 by axis.", "The competing phases have Sm only as trivalent, so a real phase with another valence could raise the defect's least cost.", "The remaining notes are on the crystal's structure and ground state.", "Sm is calculated as trivalent, with its 4f electrons held in the core, so their moment and levels are left out. Its PAW file is pslibrary's, regenerated with an added f projector that was set by agreement with VASP.", "Sm's empty 4f level may really lie below the conduction band, and narrow the gap.", "The gap in r²SCAN+rVV10 is usually too narrow, unless a real 4f level lies inside it."], "caution": "Some of these results are doubtful; see the notes after them.", "values": {"host_band_gap_eV": 2.54, "stable_charges": [2, 1, 0], "further_charges_may_be_stable": true, "transition_levels": [{"charges": "+2/+1", "above_valence_band_eV": 2.4, "below_conduction_band_eV": 0.14, "kind": "shallow donor"}, {"charges": "+1/0", "above_valence_band_eV": 2.5, "below_conduction_band_eV": 0.04, "kind": "shallow donor"}], "formation_energy_with_fermi_level_at_valence_band_top_eV": {"+2": -3.98, "+1": -1.58, "0": 0.92}, "formation_energy_with_fermi_level_in_mid_gap_eV": -1.44, "growth_for_these_energies": {"favours_the_defect": "most", "chemical_potentials_from_elements_at_0_K_eV": {"Tb": -0.93, "Na": -0.16}, "in_equilibrium_with": ["solid NaTbSe₂ from the Materials Project", "solid NaSm₃Se₄ from Alexandria"]}}, "structure": {"cell": {"a": 4.191, "c": 20.617}, "sites": [["Na", "3a", 0, 0, 0], ["Sm", "3b", 0, 0, 0.5], ["Se", "6c", 0, 0, 0.2458]], "relaxed_in": "r²SCAN+rVV10", "starting_structure": "a calculated one from the Materials Project"}, "ground_state": {"method": "r²SCAN+rVV10", "program": "our DFT code", "energy_above_hull_meV_per_atom": 0, "magnetic_order_without_4f_moments": "none"}, "notes_on_the_results": {"notes": ["Aligned by the mean electrostatic potential, HSE06's valence-band top lies 0.27 eV below r²SCAN+rVV10's, and its conduction-band bottom 0.17 eV above r²SCAN+rVV10's, whose gap is 2.10 eV with the supercell's settings. The 4f electrons of Sm are held in the core, so any band edge, level or trapping that they would bring is left out. Unless it is said below, a deep level stays put while those edges move, so its depth changes by that edge's shift.", "The level (+2/+1) is shallow: no deeper state of its electron was found by a search that began in PBEsol, and a hydrogen-like model with a calculated band mass of 0.47 free-electron masses binds it by roughly 0.14 eV. The level (+1/0) is shallow: no deeper state of its electron was found by a search that began in PBEsol, and a hydrogen-like model with a calculated band mass of 0.47 free-electron masses binds it by roughly 0.036 eV.", "At a charge of +2, it has 6 Se at 2.92 Å, where Na had 6 Se at 3.02 Å.", "The 4f electrons of Tb are held in the core, so any band edge, level or trapping that they would bring is left out. No run was made at a negative charge, since the search stops where PBEsol shows no level of the defect's own for more electrons, so such a state isn't ruled out.", "With the Fermi level less than 1.99 eV above the valence-band top its energy is below zero, so it would form until it had pushed the Fermi level back.", "Only the nearest neighbours are listed, so longer bonds may be left out. HSE06 often makes so wide a gap too narrow, by a few tenths of an eV or, in the widest, by over 2 eV, so levels may lie further from one edge or both than is given, and one just inside the true gap may be missed. The edges' error also passes into the formation energies of charged states, and of those with a shallow or localised carrier.", "The remaining notes are on the crystal's structure and ground state.", "An estimate puts this formula's other structure higher. It rests on a stored DFT result in VASP's r²SCAN+rVV10, shifted by a fit to the scale of our DFT code's r²SCAN+rVV10. Only the shift depends on a structure that a learned potential relaxed."]}, "run_times": {"this_property": ["Our DFT code, r²SCAN single point, 2 runs (4 atoms): 6 s (108 k-points) and 8 s (392 k-points) on 4 vCPUs (AMD EPYC).", "Our DFT code, r²SCAN single point with band energies, 3 runs (4 atoms): from 5 s (196 k-points, bands at 4 k-points) to 9 s (108 k-points, bands at 68 k-points) on 4 vCPUs (AMD EPYC), summing to 20 s.", "Our DFT code, HSE06 single point with band energies (4 atoms, 108 k-points, bands at 1 k-point): 18 s on 16 vCPUs (AMD EPYC).", "Our DFT code, r²SCAN DFPT Γ-point phonons, permittivity and Born charges with their ground state (4 atoms, 196 k-points, 256-point k-mesh for the field's response in a reduced basis, 1,944-point k-mesh for the sum of the electric susceptibility): 4.8 min on 4 vCPUs (AMD EPYC).", "pydefect, finite-size charge corrections, 6 runs: 2 to 3 s each on 4 vCPUs (AMD EPYC), summing to 13 s.", "Its runs, timed or not, include those on the perfect crystal, and any on an element, but not those behind its hull of competing phases."]}}